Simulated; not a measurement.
{"material": "amorphous Ga₂O₃", "defect": "interstitial Ag", "method": "These results are calculated by density functional theory, in the hybrid HSE06 unless a key names another functional. The film is modelled by 6 periodic cells, with no surface, which were chosen from 8 for a low energy and a wide gap. First the learned potential PET-MAD-S 1.6 quenched them from the melt at about 50 K/ps, with springs to keep hot anions from pairing. r²SCAN then aged each by keeping whichever of over 100 local disturbances lowered it, and r²SCAN+rVV10 relaxed it to zero stress. Plain r²SCAN then relaxed its atoms once more. Each site is a random hollow of a cell. The film only relaxes about the defect, and isn't melted or annealed with it, so an impurity that was there during growth may be bonded otherwise. The search can move the defect by a bond or more, and to another place at each charge. Our plane-wave PAW DFT code relaxed each charge at fixed volume and spin, first in r²SCAN (500 eV) from distorted starts and from the neighbouring charges' structures, and then in HSE06 (450 eV) from the best of those, at the k-point (¼, ¼, ¼), with Γ too for the band edges. Spin–orbit coupling and zero-point motion are left out. Charged cells have Kumagai and Oba's correction, and vertical levels that of Gake et al., both in our own code, with the film's dielectric constants from perturbation theory in r²SCAN, at Γ in one to three of its cells.", "known_error": "In our tests, mostly on vacancies, H and main-group guests in oxides and nitrides, a site's thermodynamic level in HSE06 moved by 0.05 eV in VASP at the same structures (root mean square), by 0.2 in a cell four times as large, and by 0.2 with 60% more starts, which moved a mean of six sites by 0.1. Most hardly moved, and a few by 1 eV or more. Those starts moved HSE06's vertical levels by 0.4 eV, and formation energies in both HSE06 and r²SCAN by 0.2, apart from two sites in Si₃N₄. Where we compared them, HSE06's gaps of such cells lay from about 1.5 eV under measured ones (SiO₂ and AlN) to about 1 over (Nb₂O₅), so whether a level near an edge is in a real film's gap isn't settled.", "check_against_measurements": "In HSE06, eleven vertical levels in amorphous oxides were 0.9 eV from measured absorption, photoemission and detrapping energies (root mean square), which misses our bar of 0.6, though an absorption also has the attraction that these leave out. The error in a change was 1.2 eV, against 2.1 for predicting none. HSE06's thermodynamic levels in two silicate glasses failed against redox potentials in melts: under 80% of pairs were in order, and changes were worse than predicting none. A melt compensates each charge and these cells don't, and the errors follow the defect's charge, by about 1 eV for each unit.", "definitions": "A level is the Fermi level at which two relaxed charges are equal in energy, whatever barrier lies between them. A vertical level keeps the atoms of its first charge, and has no attraction between electron and hole. Each method's edges are its own highest filled and lowest empty levels of the same cell with nothing added. They can be tail states, and they and the film's own traps can lie on the miscoordinated atoms that a fast quench leaves. U is the level at which a charge gains an electron less that at which it loses one. It is given only at sites where every carrier is on or beside the defect, and the spin on the Ag changes in both steps with no bond between anions made or broken, so its mean needn't be the difference of the mean levels. A carrier counts as spread if under about half of it lies in a sphere of 15 atoms' volume. So small a cell can't hold a shallow, hydrogen-like state. A state with no unpaired electron is spin-restricted. Each method has its own state of each charge, which is the lowest that it found, except that one with a spread carrier has to be 0.7 eV lower to count, and one with a carrier trapped elsewhere 0.5 eV. Charges that weren't tried can be lower, as the film itself can trap further carriers. A bond is any contact within 0.45 Å of the covalent radii's sum that no third atom bridges at over 80°. Formation energies have the Fermi level at the method's own valence edge, and exchange atoms with fcc Ag. They leave out what the glass itself gained, where undoing the defect shows a gain. If the Ag held all the change, its formal valence would be the charge. An atom's spin or share is that in its Voronoi cell.", "charges_tried": ["+3", "+2", "+1", "0", "−1"], "site": "3 of 6", "place_angstrom": [5.17, -0.08, 6.87], "the_host_cells_atoms_by_number_of_bonds_in_r2scan": {"Ga": {"4": 22, "5": 18, "6": 2}, "O": {"2": 3, "3": 56, "4": 4}}, "structure_before_relaxing_made_from_the_r2scan_host": {"lattice_angstrom": [[10.806, -0.07, -0.035], [-0.07, 10.583, -0.112], [-0.035, -0.112, 10.745]], "positions_angstrom": {"Ga1": [9.25, 9.66, 7.67], "Ga2": [9.23, 6.94, 7.1], "Ga3": [9.33, 4.71, 9.43], "Ga4": [7.07, 9.95, 10.01], "Ga5": [5.19, 6.93, 9.35], "Ga6": [2.98, 9.05, 2.95], "Ga7": [3.52, 6.32, 3.69], "Ga8": [4.7, 2.98, 5.58], "Ga9": [5.3, 7.41, 1.64], "Ga10": [4.58, 8.32, 5.96], "Ga11": [6.98, 2.64, 0.25], "Ga12": [6.96, 1.22, 7.16], "Ga13": [1.47, 4.55, 2.58], "Ga14": [0.19, 9.32, 2.29], "Ga15": [6.44, 6.15, 4.71], "Ga16": [2.56, 6.43, 0.53], "Ga17": [10.35, 1.29, 6.19], "Ga18": [8.07, 5.56, 0.99], "Ga19": [10.37, 1.89, 3.12], "Ga20": [6.03, 4.12, 8.46], "Ga21": [1.74, 10.31, -0.12], "Ga22": [2.32, 7.9, 8.3], "Ga23": [1.24, 3.4, 8.19], "Ga24": [3.61, 5.46, 6.91], "Ga25": [7.68, 8.98, 5.11], "Ga26": [8.5, 3.92, 6.48], "Ga27": [1.06, 5.81, 5.72], "Ga28": [9.66, 6.29, 3.71], "Ga29": [7.96, 0.65, 2.39], "Ga30": [4.7, 3.48, 2.39], "Ga31": [4.65, 10.1, 8.8], "Ga32": [5.39, 0.29, 4.36], "Ga33": [8.11, 8.37, 2.28], "Ga34": [7.47, 3.68, 3.42], "Ga35": [2.36, 1.11, 4.75], "Ga36": [1.15, 9.05, 5.66], "Ga37": [2.24, 0.47, 7.78], "Ga38": [9.81, 0.41, 0.25], "Ga39": [1.0, 3.13, 0.18], "Ga40": [4.85, 0.37, 1.41], "Ga41": [10.54, 7.56, 10.1], "Ga42": [3.93, 2.06, 10.05], "O43": [7.3, 3.02, 7.6], "O44": [4.03, 2.16, 1.29], "O45": [7.8, 7.31, 4.15], "O46": [8.97, 5.25, 7.72], "O47": [2.43, 10.4, 5.97], "O48": [5.88, 9.41, 5.22], "O49": [7.6, 4.71, 5.08], "O50": [1.52, 7.55, 6.65], "O51": [6.42, -0.01, 8.35], "O52": [4.71, 4.01, 7.12], "O53": [0.65, 1.14, 10.65], "O54": [0.64, 2.98, 2.08], "O55": [6.47, 5.82, 8.82], "O56": [2.88, 5.59, 5.24], "O57": [3.67, 0.01, 10.57], "O58": [6.49, 3.72, 1.75], "O59": [2.41, 3.07, 9.69], "O60": [0.94, 1.73, 7.51], "O61": [1.57, 7.26, 9.98], "O62": [0.52, 1.32, 4.57], "O63": [8.13, 8.39, 6.76], "O64": [10.63, 9.95, 6.46], "O65": [3.3, 4.61, 2.74], "O66": [6.13, 0.89, 2.8], "O67": [9.85, 7.72, 2.46], "O68": [3.65, 0.28, 3.68], "O69": [5.66, 8.67, 9.78], "O70": [8.1, 9.8, 3.56], "O71": [9.49, 6.14, 10.61], "O72": [8.54, 1.73, 0.84], "O73": [4.73, 9.13, 1.98], "O74": [5.32, 6.62, 6.1], "O75": [4.41, 6.54, 0.26], "O76": [7.93, 4.1, 10.45], "O77": [6.15, 0.88, 0.12], "O78": [3.61, 6.48, 8.43], "O79": [10.01, 7.96, 8.4], "O80": [10.68, 3.52, 9.43], "O81": [7.88, 9.71, 0.99], "O82": [1.64, 4.89, 7.27], "O83": [8.57, 0.55, 6.6], "O84": [5.33, 6.34, 3.2], "O85": [2.98, 2.71, 5.21], "O86": [10.66, 9.24, 0.26], "O87": [1.43, 5.0, 0.78], "O88": [1.9, 9.82, 1.63], "O89": [10.09, 0.29, 2.22], "O90": [3.86, 1.15, 8.33], "O91": [1.13, 9.03, 3.87], "O92": [0.55, 5.44, 3.86], "O93": [7.11, 7.12, 1.27], "O94": [5.56, 3.56, 4.05], "O95": [5.72, 1.45, 5.79], "O96": [3.53, 8.1, 4.49], "O97": [8.68, 5.05, 2.66], "O98": [2.68, 7.2, 2.23], "O99": [8.57, 2.17, 3.53], "O100": [9.99, 3.09, 6.06], "O101": [3.92, 8.87, 7.59], "O102": [8.78, 10.36, 9.31], "O103": [1.69, 9.66, 8.81], "O104": [5.48, 3.07, 9.85], "O105": [10.1, 6.5, 5.55], "Ag106": [5.17, -0.08, 6.87]}}, "gap_in_hse06_ev": 3.79, "gap_in_r2scan_ev": 2.62, "levels": [{"charges": "+3/+2", "above_valence_edge_in_hse06_ev": 0.94, "below_conduction_edge_in_hse06_ev": 2.85, "above_valence_edge_in_r2scan_ev": 0.34}, {"charges": "+2/+1", "above_valence_edge_in_hse06_ev": 1.39, "below_conduction_edge_in_hse06_ev": 2.4, "above_valence_edge_in_r2scan_ev": 0.76}, {"charges": "+1/0", "above_valence_edge_in_hse06_ev": 3.95, "below_conduction_edge_in_hse06_ev": -0.16, "above_valence_edge_in_r2scan_ev": 2.95, "notes_on_hse06": ["Here it lies above the conduction edge, so charge 0 is at best metastable."]}, {"charges": "0/−1", "above_valence_edge_in_hse06_ev": 2.74, "below_conduction_edge_in_hse06_ev": 1.05, "above_valence_edge_in_r2scan_ev": 1.93}, {"charges": "+1/−1", "above_valence_edge_in_hse06_ev": 3.34, "below_conduction_edge_in_hse06_ev": 0.45, "above_valence_edge_in_r2scan_ev": 2.44}], "vertical_levels": [{"from_charge": "+3", "to_charge": "+2", "above_valence_edge_in_hse06_ev": 2.29, "below_conduction_edge_in_hse06_ev": 1.5}, {"from_charge": "+2", "to_charge": "+3", "above_valence_edge_in_hse06_ev": -0.28, "below_conduction_edge_in_hse06_ev": 4.07, "notes_on_hse06": ["Here it lies within the valence band."]}, {"from_charge": "+2", "to_charge": "+1", "above_valence_edge_in_hse06_ev": 3.18, "below_conduction_edge_in_hse06_ev": 0.62}, {"from_charge": "+1", "to_charge": "+2", "above_valence_edge_in_hse06_ev": -0.44, "below_conduction_edge_in_hse06_ev": 4.23, "notes_on_hse06": ["Here it lies within the valence band."]}, {"from_charge": "0", "to_charge": "+1", "above_valence_edge_in_hse06_ev": 1.89, "below_conduction_edge_in_hse06_ev": 1.9}, {"from_charge": "0", "to_charge": "−1", "above_valence_edge_in_hse06_ev": 4.02, "below_conduction_edge_in_hse06_ev": -0.23, "notes_on_hse06": ["Here it lies within the conduction band."]}, {"from_charge": "−1", "to_charge": "0", "above_valence_edge_in_hse06_ev": 1.06, "below_conduction_edge_in_hse06_ev": 2.73}], "u_by_charge_in_hse06_ev": {"+2": 0.44, "+1": 2.56, "0": -1.21}, "states_in_hse06": [{"charge": "+3", "unpaired_electrons": 0, "carriers": "on or beside the defect", "lowest_of_the_charges_tried_at_fermi_levels": "below 0.94 eV", "formation_energy_in_r2scan_ev": -0.1, "correction_included_in_hse06_ev": 2.2, "bonds_of_the_added_Ag": "O at 1.91, O at 1.99, O at 2.03, O at 2.06 Å", "other_minima": [{"uncorrected_energy_over_this_in_hse06_ev": 0.57, "unpaired_electrons": 2}], "unpaired_electrons_tried_in_either_method": [0, 2], "starts": {"HSE06": 2, "r²SCAN": 26}, "largest_force_ev_per_angstrom": 0.014, "relaxed_positions_of_atoms_that_moved_over_0.15_angstrom": {"Ga1": [9.56, 9.77, 7.66], "Ga3": [9.44, 4.73, 9.61], "Ga4": [7.18, 9.77, 10.13], "Ga5": [5.3, 6.78, 9.35], "Ga6": [2.63, 8.91, 3.07], "Ga7": [3.43, 6.19, 3.66], "Ga8": [5.2, 3.08, 5.38], "Ga9": [5.27, 7.23, 1.74], "Ga10": [4.2, 8.19, 6.08], "Ga11": [7.0, 2.83, 0.27], "Ga12": [7.51, 1.46, 6.89], "Ga13": [1.28, 4.66, 2.47], "Ga14": [-0.04, 9.28, 2.42], "Ga17": [10.73, 1.7, 6.13], "Ga18": [8.25, 5.81, 1.06], "Ga20": [6.08, 4.09, 8.25], "Ga21": [1.65, 10.17, 0.03], "Ga22": [2.47, 7.9, 8.44], "Ga23": [1.33, 3.51, 8.37], "Ga25": [7.37, 8.92, 5.23], "Ga26": [8.8, 4.28, 6.52], "Ga27": [0.9, 5.19, 5.63], "Ga28": [9.49, 6.33, 3.98], "Ga30": [4.37, 3.21, 2.39], "Ga31": [4.6, 9.84, 9.35], "Ga32": [5.5, -0.41, 3.86], "Ga33": [7.8, 8.43, 2.42], "Ga34": [7.53, 3.68, 3.19], "Ga35": [2.71, 1.21, 4.5], "Ga36": [0.87, 8.48, 5.73], "Ga37": [1.97, 0.27, 7.75], "Ga40": [4.78, 0.2, 1.39], "Ga42": [4.02, 2.21, 10.02], "O43": [7.53, 3.25, 7.35], "O44": [3.91, 1.96, 1.1], "O45": [7.38, 7.46, 4.1], "O46": [9.37, 5.35, 7.91], "O47": [2.97, 11.16, 6.09], "O48": [5.59, 9.38, 5.42], "O49": [8.32, 5.78, 5.57], "O50": [2.24, 7.7, 6.62], "O51": [6.47, 0.51, 8.03], "O52": [4.67, 3.85, 7.0], "O55": [6.58, 5.72, 8.71], "O56": [2.74, 5.3, 5.13], "O57": [3.56, -0.81, 10.96], "O58": [6.2, 3.5, 1.88], "O60": [1.09, 1.89, 7.57], "O62": [0.86, 1.6, 4.54], "O63": [8.4, 8.63, 6.64], "O64": [11.17, 9.96, 6.63], "O65": [3.14, 4.57, 2.52], "O66": [6.0, 0.95, 2.67], "O67": [9.57, 7.79, 2.74], "O68": [3.65, -0.01, 3.5], "O69": [5.96, 8.5, 9.56], "O70": [7.6, 9.93, 3.7], "O71": [9.61, 6.23, 10.69], "O72": [8.33, 1.67, 0.78], "O73": [5.26, 9.02, 2.19], "O74": [5.1, 6.52, 6.08], "O76": [8.03, 4.22, 10.69], "O77": [5.88, 0.49, -0.17], "O83": [9.17, 0.84, 6.65], "O84": [5.22, 6.1, 3.19], "O85": [3.92, 2.62, 4.16], "O87": [1.3, 5.03, 0.68], "O88": [1.63, 9.85, 1.83], "O89": [9.93, 0.29, 2.35], "O90": [3.72, 0.86, 8.75], "O91": [0.96, 9.02, 4.03], "O92": [0.3, 5.35, 3.83], "O94": [6.48, 4.17, 4.64], "O95": [6.1, 1.47, 5.61], "O96": [3.54, 7.97, 4.37], "O97": [8.54, 5.16, 2.77], "O100": [10.35, 3.56, 5.89], "O101": [4.01, 8.97, 7.81], "O103": [1.63, 9.6, 8.94], "O104": [5.65, 3.03, 9.72], "O105": [10.59, 6.85, 5.67], "Ag106": [4.83, 0.74, 7.06]}}, {"charge": "+2", "unpaired_electrons": 1, "carriers": "on or beside the defect", "lowest_of_the_charges_tried_at_fermi_levels": "above 0.94 eV and below 1.39 eV", "formation_energy_in_r2scan_ev": 0.24, "correction_included_in_hse06_ev": 1.15, "bonds_of_the_added_Ag": "O at 2.09, O at 2.11, O at 2.19, O at 2.19, O at 2.52, O at 2.52 Å", "atoms_with_most_spin": [{"atom": "Ag106", "spin": 0.48}, {"atom": "O51", "spin": 0.21, "from_the_added_atom_angstrom": 2.1, "bonds": "Ga at 1.80, Ag at 2.09, Ga at 2.12 Å"}, {"atom": "O47", "spin": 0.1, "from_the_added_atom_angstrom": 2.1, "bonds": "Ga at 1.82, Ga at 1.89, Ag at 2.11 Å"}], "other_minima": [{"uncorrected_energy_over_this_in_hse06_ev": 0.15, "unpaired_electrons": 1}], "unpaired_electrons_tried_in_either_method": [1], "starts": {"HSE06": 2, "r²SCAN": 18}, "largest_force_ev_per_angstrom": 0.028, "relaxed_positions_of_atoms_that_moved_over_0.15_angstrom": {"Ga1": [9.58, 9.78, 7.64], "Ga3": [9.44, 4.71, 9.62], "Ga6": [2.61, 8.91, 3.06], "Ga7": [3.43, 6.2, 3.67], "Ga8": [5.26, 3.01, 5.44], "Ga9": [5.26, 7.23, 1.72], "Ga10": [4.18, 8.2, 6.07], "Ga11": [6.96, 2.87, 0.29], "Ga12": [7.52, 1.43, 7.03], "Ga13": [1.27, 4.66, 2.49], "Ga14": [-0.06, 9.27, 2.41], "Ga17": [10.75, 1.71, 6.14], "Ga18": [8.26, 5.82, 1.08], "Ga20": [6.06, 4.12, 8.28], "Ga21": [1.63, 10.17, 0.04], "Ga22": [2.45, 7.88, 8.43], "Ga23": [1.35, 3.51, 8.38], "Ga25": [7.41, 8.91, 5.18], "Ga26": [8.78, 4.25, 6.57], "Ga27": [0.87, 5.2, 5.63], "Ga28": [9.42, 6.38, 3.98], "Ga30": [4.36, 3.19, 2.45], "Ga31": [4.51, 9.86, 9.38], "Ga32": [5.52, -0.43, 3.85], "Ga33": [7.78, 8.49, 2.29], "Ga34": [7.51, 3.67, 3.21], "Ga35": [2.72, 1.16, 4.54], "Ga36": [0.86, 8.48, 5.73], "Ga37": [2.02, 0.26, 7.76], "Ga40": [4.74, 0.21, 1.42], "Ga42": [4.0, 2.2, 10.05], "O43": [7.55, 3.24, 7.48], "O44": [3.85, 1.97, 1.15], "O45": [7.46, 7.42, 4.08], "O46": [9.4, 5.34, 7.93], "O47": [2.94, 10.95, 6.04], "O48": [5.63, 9.34, 5.39], "O49": [8.27, 5.76, 5.64], "O50": [2.22, 7.67, 6.62], "O51": [6.67, 0.29, 8.14], "O52": [4.69, 3.86, 7.01], "O55": [6.58, 5.77, 8.7], "O56": [2.71, 5.32, 5.13], "O57": [3.53, -0.86, 11.02], "O58": [6.18, 3.5, 1.91], "O59": [2.47, 3.18, 9.82], "O60": [1.15, 1.9, 7.53], "O62": [0.86, 1.59, 4.54], "O63": [8.43, 8.64, 6.61], "O64": [11.18, 9.95, 6.63], "O65": [3.13, 4.56, 2.58], "O66": [6.0, 0.96, 2.68], "O67": [9.54, 7.8, 2.66], "O68": [3.67, -0.02, 3.46], "O69": [5.91, 8.57, 9.61], "O70": [7.61, 9.91, 3.63], "O71": [9.63, 6.2, 10.71], "O72": [8.31, 1.71, 0.75], "O73": [5.33, 9.02, 2.18], "O74": [5.08, 6.53, 6.07], "O76": [8.01, 4.24, 10.69], "O77": [5.78, 0.58, -0.15], "O83": [9.21, 0.87, 6.67], "O84": [5.22, 6.13, 3.2], "O85": [3.95, 2.57, 4.23], "O88": [1.6, 9.89, 1.87], "O89": [9.91, 0.28, 2.34], "O90": [3.64, 0.86, 8.82], "O91": [0.94, 8.97, 4.01], "O92": [0.27, 5.38, 3.83], "O94": [6.46, 4.17, 4.65], "O95": [6.27, 1.5, 5.64], "O96": [3.52, 7.99, 4.37], "O97": [8.53, 5.15, 2.78], "O100": [10.34, 3.57, 5.9], "O101": [4.0, 8.93, 7.82], "O103": [1.62, 9.58, 8.95], "O104": [5.61, 3.07, 9.74], "O105": [10.54, 6.86, 5.67], "Ag106": [4.9, 0.56, 7.06]}}, {"charge": "+1", "unpaired_electrons": 0, "carriers": "on or beside the defect", "lowest_of_the_charges_tried_at_fermi_levels": "above 1.39 eV and below 3.34 eV", "formation_energy_in_r2scan_ev": 1.0, "correction_included_in_hse06_ev": 0.47, "bonds_of_the_added_Ag": "O at 2.17, O at 2.20, O at 2.46, O at 2.48, Ga at 2.85 Å", "unpaired_electrons_tried_in_either_method": [0, 2], "starts": {"HSE06": 2, "r²SCAN": 19}, "largest_force_ev_per_angstrom": 0.017, "relaxed_positions_of_atoms_that_moved_over_0.15_angstrom": {"Ga1": [9.4, 9.74, 7.65], "Ga6": [2.74, 8.91, 3.03], "Ga8": [5.07, 3.01, 5.49], "Ga10": [4.52, 8.14, 6.01], "Ga12": [7.25, 1.33, 7.24], "Ga15": [6.38, 5.89, 4.68], "Ga17": [10.56, 1.41, 6.21], "Ga25": [7.6, 8.76, 5.07], "Ga26": [8.67, 3.95, 6.52], "Ga30": [4.56, 3.27, 2.62], "Ga31": [4.65, 10.05, 8.96], "Ga32": [5.51, -0.49, 3.74], "Ga33": [8.04, 8.42, 2.12], "Ga35": [2.54, 1.1, 4.53], "Ga37": [2.1, 0.43, 7.88], "Ga42": [3.9, 2.3, 10.07], "O43": [7.52, 3.12, 7.76], "O45": [7.76, 7.13, 4.23], "O47": [2.47, 10.56, 5.97], "O48": [5.82, 9.24, 5.23], "O49": [7.84, 4.67, 5.09], "O56": [2.86, 5.44, 5.2], "O57": [3.67, -0.48, 10.7], "O58": [6.36, 3.46, 1.89], "O59": [2.36, 3.22, 9.74], "O60": [1.1, 1.88, 7.51], "O62": [0.72, 1.45, 4.55], "O63": [8.27, 8.5, 6.71], "O64": [10.88, 10.07, 6.57], "O68": [3.65, -0.03, 3.58], "O69": [5.8, 8.65, 9.67], "O70": [7.69, 9.7, 3.48], "O73": [5.06, 9.11, 2.05], "O74": [5.27, 6.46, 6.08], "O77": [6.08, 0.88, -0.02], "O83": [8.86, 0.7, 6.73], "O85": [3.69, 2.52, 4.34], "O88": [1.77, 9.78, 1.7], "O90": [3.72, 1.07, 8.63], "O94": [5.69, 4.09, 4.14], "O95": [6.31, 1.7, 5.69], "O96": [3.4, 8.01, 4.57], "O100": [10.2, 3.21, 6.07], "Ag106": [4.64, 0.51, 6.42]}}, {"charge": "0", "unpaired_electrons": 1, "carriers": "on or beside the defect", "formation_energy_in_r2scan_ev": 3.95, "bonds_of_the_added_Ag": "O at 2.22, O at 2.39, Ga at 2.44, O at 2.50 Å", "atoms_with_most_spin": [{"atom": "Ag106", "spin": 0.25}, {"atom": "Ga8", "spin": 0.24, "from_the_added_atom_angstrom": 2.4, "bonds": "O at 1.85, O at 1.90, O at 1.99, O at 2.08, Ag at 2.44 Å"}, {"atom": "O85", "spin": 0.14, "from_the_added_atom_angstrom": 2.9, "bonds": "Ga at 1.89, Ga at 1.94, Ga at 1.99 Å"}], "other_minima": [{"uncorrected_energy_over_this_in_hse06_ev": 0.22, "unpaired_electrons": 1}], "unpaired_electrons_tried_in_either_method": [1], "starts": {"HSE06": 2, "r²SCAN": 21}, "largest_force_ev_per_angstrom": 0.043, "relaxed_positions_of_atoms_that_moved_over_0.15_angstrom": {"Ga2": [9.06, 6.8, 7.02], "Ga3": [9.04, 4.46, 9.56], "Ga4": [7.17, 9.73, 10.17], "Ga5": [5.32, 6.8, 9.31], "Ga6": [2.67, 8.85, 2.97], "Ga8": [5.32, 3.04, 5.58], "Ga9": [5.34, 7.24, 1.64], "Ga10": [4.45, 8.22, 6.02], "Ga11": [7.0, 2.74, 0.14], "Ga12": [7.57, 1.45, 7.89], "Ga14": [0.01, 9.23, 2.23], "Ga17": [10.51, 1.42, 6.21], "Ga18": [8.44, 5.9, 1.17], "Ga20": [6.12, 3.95, 8.35], "Ga23": [1.14, 3.58, 8.29], "Ga25": [7.54, 9.04, 5.19], "Ga27": [1.12, 5.96, 5.75], "Ga28": [9.56, 6.34, 4.01], "Ga30": [4.4, 3.08, 2.5], "Ga31": [4.8, 10.12, 8.96], "Ga32": [5.25, -0.51, 3.72], "Ga33": [7.97, 8.42, 2.46], "Ga34": [7.49, 3.67, 3.11], "Ga35": [2.61, 1.18, 4.58], "Ga40": [4.79, 0.24, 1.19], "Ga42": [3.84, 2.32, 10.02], "O43": [7.79, 2.81, 9.1], "O44": [3.82, 1.93, 1.11], "O45": [7.58, 7.49, 4.11], "O46": [9.16, 5.12, 7.85], "O47": [2.51, 10.57, 5.93], "O48": [5.72, 9.4, 5.22], "O49": [8.14, 5.62, 5.6], "O50": [1.84, 7.65, 6.6], "O51": [6.31, 0.17, 8.0], "O55": [6.57, 5.65, 8.75], "O57": [3.66, -0.65, 10.62], "O58": [6.17, 3.3, 1.88], "O59": [2.32, 3.27, 9.74], "O60": [1.07, 1.93, 7.48], "O62": [0.77, 1.51, 4.56], "O64": [10.8, 10.06, 6.5], "O66": [5.98, 0.8, 2.68], "O67": [9.69, 7.65, 2.53], "O68": [3.47, 0.0, 3.44], "O69": [5.91, 8.54, 9.55], "O70": [7.98, 9.94, 3.68], "O72": [8.4, 1.64, 0.82], "O73": [4.97, 9.01, 2.06], "O76": [7.97, 4.25, 11.05], "O77": [6.03, 0.65, -0.17], "O83": [8.86, 0.71, 6.86], "O85": [3.91, 2.52, 4.28], "O86": [10.45, 9.18, 0.22], "O88": [1.72, 9.51, 1.53], "O90": [3.71, 1.09, 8.63], "O91": [0.98, 8.97, 3.87], "O94": [6.27, 4.15, 4.44], "O95": [7.01, 3.05, 6.8], "O97": [8.59, 5.16, 2.87], "O100": [9.99, 3.14, 5.85], "O104": [5.4, 3.21, 9.89], "O105": [10.33, 6.93, 5.63], "Ag106": [4.92, 0.77, 6.39]}}, {"charge": "−1", "unpaired_electrons": 0, "carriers": "on or beside the defect", "lowest_of_the_charges_tried_at_fermi_levels": "above 3.34 eV", "formation_energy_in_r2scan_ev": 5.88, "correction_included_in_hse06_ev": -0.29, "bonds_of_the_added_Ag": "O at 2.27, O at 2.30, Ga at 2.40, Ga at 2.42 Å", "other_minima": [{"uncorrected_energy_over_this_in_hse06_ev": 0.31, "unpaired_electrons": 0}], "unpaired_electrons_tried_in_either_method": [0], "starts": {"HSE06": 2, "r²SCAN": 25}, "largest_force_ev_per_angstrom": 0.015, "relaxed_positions_of_atoms_that_moved_over_0.15_angstrom": {"Ga1": [9.4, 9.59, 7.63], "Ga2": [8.99, 6.77, 7.05], "Ga3": [9.04, 4.38, 9.59], "Ga5": [5.29, 6.79, 9.34], "Ga8": [5.27, 2.98, 5.5], "Ga12": [7.62, 1.44, 7.94], "Ga13": [1.39, 4.69, 2.56], "Ga17": [10.49, 1.43, 6.22], "Ga18": [8.38, 5.87, 1.16], "Ga20": [6.05, 3.97, 8.3], "Ga23": [1.17, 3.6, 8.31], "Ga27": [1.09, 5.95, 5.76], "Ga28": [9.61, 6.39, 3.92], "Ga30": [4.36, 3.18, 2.46], "Ga31": [4.72, 10.03, 8.99], "Ga33": [8.05, 8.44, 2.41], "Ga34": [7.5, 3.65, 3.1], "Ga35": [2.55, 1.26, 4.58], "Ga36": [1.28, 9.14, 5.63], "Ga40": [4.81, 0.19, 1.34], "Ga42": [3.88, 2.24, 10.05], "O43": [7.9, 2.74, 9.18], "O44": [3.83, 1.94, 1.16], "O45": [7.69, 7.42, 4.08], "O46": [9.19, 5.09, 7.9], "O47": [2.52, 10.65, 5.94], "O49": [7.95, 5.63, 5.81], "O50": [1.74, 7.65, 6.62], "O52": [4.61, 3.92, 7.02], "O55": [6.53, 5.64, 8.75], "O57": [3.67, -0.53, 10.62], "O58": [6.15, 3.32, 1.88], "O59": [2.37, 3.22, 9.75], "O60": [1.05, 1.96, 7.49], "O62": [0.72, 1.55, 4.58], "O64": [10.84, 10.08, 6.52], "O65": [3.25, 4.64, 2.57], "O68": [3.61, 0.16, 3.54], "O69": [5.87, 8.54, 9.64], "O70": [8.15, 9.9, 3.66], "O76": [7.93, 4.23, 11.07], "O77": [6.06, 0.74, 0.01], "O83": [8.84, 0.69, 6.85], "O85": [3.76, 2.68, 4.23], "O90": [3.74, 1.08, 8.58], "O94": [6.27, 4.12, 4.44], "O95": [7.0, 3.02, 6.9], "O97": [8.59, 5.16, 2.88], "O100": [9.93, 3.15, 5.87], "O105": [10.25, 6.8, 5.63], "Ag106": [5.02, 0.9, 6.67]}}]}